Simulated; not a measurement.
{"formula": "Ti2AuIn", "space_group": "Pmmm", "property": "magnetic ground state among collinear orders", "method": {"name": "r²SCAN", "program": "dft", "known_error": "On metals with no moment on V to Ni or in an f shell in our tests, it told rightly whether a magnet has a net moment or is an antiferromagnet in 4 of 7, gave moments to 7 of 18 that have no magnetic order, and made weak magnets' moments several times too large. Its competing phases and elements may have used any of our builds. Put on one zero, their energies agreed within 0.13 meV per atom in nine of ten, but about one magnetic run in fifty ended in another state."}, "notes": ["The moments are spins alone, and a site's is that within a sphere whose radius is about 0.4 of its atom's shortest bond.", "The values with spin–orbit coupling rest on a further run, with no atom moved and the spins started along c. All the others leave it out.", "r²SCAN can give a metal moments that are too large, or that the real one lacks, and can choose the wrong order."], "caution": "Some of these results are doubtful; see the notes after them.", "structure": {"cell": {"a": 2.994, "b": 4.108, "c": 5.849}, "sites": [["Ti", "2q", 0, 0, 0.2342], ["Au", "1f", 0.5, 0.5, 0], ["In", "1h", 0.5, 0.5, 0.5]], "relaxed_in": "r²SCAN", "starting_structure": "a calculated one from the Alexandria database"}, "values": {"magnetic_order": "antiferromagnetic", "kind_of_order_is_decided_in_this_method": true, "net_moment_μB_per_formula_unit": 0.0, "site_moments_μB": {"Ti": [0.85, -0.85]}, "with_spin_orbit": {"sizes_of_spin_moments_μB": {"Ti": 0.84}}, "without_it_on_the_same_k_points": {"sizes_of_spin_moments_μB": {"Ti": 0.85}}, "list_of_orders": [{"order": "the ground state's order (spins opposed in none of the Ti–Ti pairs at 2.75 Å, none at 2.98 Å, all at 3.13 Å and all at 4.11 Å)", "energy_meV_per_magnetic_atom": -22}, {"order": "spins opposed in none of the Ti–Ti pairs at 2.75 Å, none at 2.98 Å, all at 3.13 Å and half at 4.11 Å", "energy_meV_per_magnetic_atom": -20}, {"order": "spins opposed in none of the Ti–Ti pairs at 2.75 Å, none at 2.98 Å, all at 3.13 Å and none at 4.11 Å", "energy_meV_per_magnetic_atom": -19.4}, {"order": "spins opposed in none of the Ti–Ti pairs at 2.75 Å, none at 2.98 Å, none at 3.13 Å and all at 4.11 Å", "energy_meV_per_magnetic_atom": -7.3}, {"order": "parallel spins", "energy_meV_per_magnetic_atom": 0}, {"order": "spins opposed in all of the Ti–Ti pairs at 2.75 Å, none at 2.98 Å, all at 3.13 Å and none at 4.11 Å", "energy_meV_per_magnetic_atom": 46}]}, "ground_state": {"method": "r²SCAN", "program": "dft", "energy_above_hull_meV_per_atom": 26}, "notes_on_the_results": {"notes": ["By their coarse meshes of k-points, the list's energies can be several meV off.", "The crystal lies 26 meV per atom above another structure of this formula, one from our own calculations in space group I4/mmm.", "Spins are parallel out to 2.99 Å, and opposed in all of the Ti–Ti pairs at 3.11 Å and in none at 4.06 Å. The spins form (011) layers 1.6 to 1.8 Å apart, two up and two down.", "This is the lowest state found from 19 collinear starts. The list's distances and energies, per Ti, are from rougher runs with fewer k-points, on the structure relaxed from parallel spins. With the two compared states relaxed and with the full k-points, this state lies 22 meV per Ti below parallel spins. The list leaves out further states, from +18.1 up."]}}